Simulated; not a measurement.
{"formula": "Zr5CuBi3", "space_group": "P6_3/mcm", "property": "relaxed structure and formation energy", "method": {"name": "r²SCAN", "program": "dft", "known_error": "On compounds other than oxides and halides in our tests, it missed measured formation enthalpies by 0.06 eV per atom and volumes by 1.6% on average. Its competing phases and elements may have used one too. Put on one zero, their energies agreed within 0.13 meV per atom in nine of ten, but about one magnetic run in fifty ended in another state."}, "notes": ["A learned potential took the relaxation's first steps, and DFT finished it. No distortion of lower symmetry was looked for, except any that an order of spins or orbitals brings, so the crystal may be unstable against one.", "The values with spin–orbit coupling rest on a further run, with no atom moved. All the others leave it out. In our tests on four compounds of Pb, formation energies lay 0.12 eV per atom below measured enthalpies on average without the coupling, and 0.03 below with it.", "The hull is built from a list of measured and predicted phases of these elements, in the same method. Most of those were relaxed by a learned potential and then loosely by DFT, which in a few left the potential's cell as it was.", "In our tests the cohesive energies of 22 transition metals missed by 0.4 eV per atom on average, and a compound carries its elements' errors in proportion.", "Without spin–orbit coupling, which lowers free atoms of Tl, Pb, Bi and Po, the cohesive energy is too high.", "The states at the Fermi level are averaged over about 0.1 eV.", "A label such as Zr1 counts that element's sites, in the structure's order.", "The formation energy is relative to ω-Zr (lower in r²SCAN than its usual form), fcc Cu and rhombohedral Bi.", "Our list of phases has no other structure of this formula, so none was compared."], "values": {"formation_energy_eV_per_atom": -0.481, "energy_above_hull_meV_per_atom": 0, "cohesive_energy_eV_per_atom": 4.84, "band_gap_eV": 0.0, "states_at_fermi_level_per_eV_per_atom": 0.5, "unenhanced_sommerfeld_coefficient_mJ_per_K2_per_mol_of_atoms": 1.17, "density_g_per_cm3": 9.66, "volume_Å3_per_atom": 21.9, "magnetic_order": "none", "formation_energy_with_spin_orbit_eV_per_atom": -0.446, "band_gap_with_spin_orbit_eV": 0.0, "states_at_fermi_level_with_spin_orbit_per_eV_per_atom": 0.51, "dimensions_of_bonding": 3, "is_polar": false, "nearest_neighbours_Å": {"Zr–Cu": 2.7, "Zr–Zr": 2.95, "Zr–Bi": 2.99}, "neighbours": {"Zr1": "8 Zr (2 at 2.95 and 6 at 3.62 Å) and 6 Bi at 3.10 Å", "Zr2": "2 Cu at 2.70 Å (66° apart), 5 Bi (2 at 2.99, 1 at 3.12 and 2 at 3.16 Å) and 8 Zr (4 at 3.62 and 4 at 3.72 Å)", "Cu": "6 Zr at 2.70 Å and 2 Cu at 2.95 Å", "Bi": "9 Zr at 2.99 to 3.16 Å and 2 Bi at 3.56 Å"}, "shortest_distances_of_other_pairs_Å": {"Cu–Bi": 3.7}, "lowest_mixture_of_other_formulas": [{"formula": "Zr10Bi7", "space_group": "P-31m", "share_of_atoms": 0.727, "formation_energy_eV_per_atom": -0.463, "structure_is_by_analogy": true}, {"formula": "Zr6CuBi2", "space_group": "P-62m", "share_of_atoms": 0.153, "formation_energy_eV_per_atom": -0.371, "structure_is_from": "the Materials Project"}, {"formula": "Zr14Cu51", "space_group": "P-6", "share_of_atoms": 0.12, "formation_energy_eV_per_atom": -0.176, "structure_is_from": "the Materials Project"}], "energy_above_that_mixture_meV_per_atom": -67}, "measured": ["Measured at an unlisted temperature: a = 8.871 Å and c = 6.025 Å (Balinska et al., Acta Crystallographica E, 2013; COD 2238336). The relaxed volume is 4.0% smaller. In the measured cell, the relaxed fractional coordinates put every atom within 0.16 Å of its measured place.", "Measured: volume 22.81 Å³/atom (293 K, diffraction)."], "structure": {"cell": {"a": 8.778, "c": 5.907}, "sites": [["Zr", "4d", "1/3", "2/3", 0], ["Zr", "6g", 0.2582, 0, 0.25], ["Cu", "2b", 0, 0, 0], ["Bi", "6g", 0.6137, 0, 0.25]], "relaxed_in": "r²SCAN", "before_relaxation": {"source": "a measured one from the Crystallography Open Database", "space_group": "P6_3/mcm", "cell": {"a": 8.871, "c": 6.025}, "sites": [["Zr", "4d", "1/3", "2/3", 0], ["Zr", "6g", 0.2683, 0, 0.25], ["Cu", "2b", 0, 0, 0], ["Bi", "6g", 0.6308, 0, 0.25]]}}, "notes_on_the_results": {"notes": ["The relaxed crystal is itself among the listed phases, one from the Materials Project, and the Materials Project or the COD lists a sample in its space group.", "No lower state came from starting with parallel spins."]}, "run_times": {"relaxation_and_ground_state": ["r²SCAN single point, 4 runs (18 atoms): from 13 s (96 k-points, light settings) to 31 s (96 k-points, spin-polarised, light settings) on 4 vCPUs (AMD EPYC), summing to 97 s.", "r²SCAN single point (18 atoms, 324 k-points): 13 s on 16 vCPUs (AMD EPYC).", "r²SCAN relaxation (18 atoms, 175 k-points, 4 steps): 14 s on 16 vCPUs (AMD EPYC).", "r²SCAN single point with band energies (18 atoms, 175 k-points, bands at 78 k-points): 18 s on 16 vCPUs (AMD EPYC).", "r²SCAN single point with density of states (18 atoms, 80 k-points, 640-point k-mesh for the density of states): 13 s on 16 vCPUs (AMD EPYC).", "r²SCAN+SOC single point with density of states (18 atoms, 80 k-points, 640-point k-mesh for the density of states): 51 s on 16 vCPUs (AMD EPYC).", "Together these used 36 vCPU-minutes."]}}